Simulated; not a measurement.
{"fragment": "CH3CHI", "formula": "C2H4I", "covered_by": "PF3*, 4 in the cell, or 3.6 a nm²", "face": "Mo(110)", "about": "Part of a network of reactions for the thermal atomic layer deposition of Mo on itself. The slab was cut from the crystal at rev-vdW-DF2's lattice (a = 3.149 Å), and is 6.7 Å thick, with its lowest 50% of atoms held. In rev-vdW-DF2's tests of this slab with Cl, CO and an adatom, a finer k-mesh than the energies' moved an energy of adsorption by up to 0.03 eV (1.5%), a wider cell (where the site was the same) by 0.02 eV (0.8%), and more held layers by 0.02 eV (0.9%), where the percentages are of those energies' mean size. ", "method": "Plane-wave PAW DFT in our DFT code. rev-vdW-DF2 made the structures and vibrations, from starts that learned potentials proposed, and r²SCAN+rVV10, optB88-vdW and RPBE are single points on those structures. optB88-vdW is close kin to rev-vdW-DF2, so their agreement shows little. RPBE has no dispersion, so it binds large fragments too weakly, to the slab and to each other. A star marks what is adsorbed. Energies are electronic, with no zero-point energy unless they say so. PET-MAD ran with D3 dispersion. The slab is Mo64, with its lowest 32 atoms held, in a cell of 1.12 nm² by 25 Å, with a dipole correction. Its k-mesh is 2×2 shifted for structures and 3×3 for energies, which are extrapolated from a Gaussian smearing of 0.2 eV. Each energy had a search for lower electronic states. rev-vdW-DF2's also tested for a magnet, and the other methods have spin only where it found one. In a bond or a structure the slab's atoms are marked (s) and the layer's (l), and z is from the slab's highest atom under the layer alone. Atoms count as bonded within 1.22 times the sum of their covalent radii plus 0.1 Å, and hollows of different stacking aren't told apart. Wavenumbers are with the slab held still, so by the reduced mass the stretch of a bond to one of its atoms is too low, by up to about half where that atom is much the lighter. The layer is held still too, so the stretch of a heavy atom's bond to one of its light atoms can be several times too low. The layer's copies are spectators, and whatever the equation names is added to them. Every structure has that same count, which stay whole on the slab but are arranged anew, and its energy is taken against the layer alone, as its own search arranged it, which needn't be the lowest way. What is added can squeeze the spectators into the rest of a small cell, which can cost more than on a wide face at this coverage. Only a metal atom that is added, bare or in a complex, may bond to spectators, and not if one of its ligands is their like. Any other bond to one counts as another species, and so as another step. Whether such a layer would form, or last at a process's temperature, isn't tested here.", "the_layer_alone_in_rev-vdW-DF2": {"copies_by_their_bonds": {"P to 2 Mo": 4}}, "known_errors": ["Against 9 binding energies of H, O and small molecules on Ru, Rh and Ir, derived from measurements, the mean absolute error was 0.33 eV (29% of the mean size) in rev-vdW-DF2, 0.49 (43%) in r²SCAN+rVV10, 0.33 (29%) in optB88-vdW and 0.29 (25%) in RPBE. In rev-vdW-DF2, all of them were too strong. RPBE's error is mostly that of NH₃ and two alkanes, which it binds too weakly or not at all. In rev-vdW-DF2, 7 differences between them of over 0.2 eV (0.61 on average) were 25% off, and 100% had the right sign. So rev-vdW-DF2 missed our pass mark (0.2 eV and 25%, with differences under 50% off and 85% right in sign). Trends between faces are barely tested. No measured case had a halogen, a precursor or a large ligand, or was on Mo or a compound.", "That check is of clean faces. Among spectators only two values were checked, water's binding among O on Ru and CO's barrier to burning among O on Rh (with 0.44 of a layer, against the measured 0.5), and the mean absolute error was 0.18 eV (20% of the mean size) in rev-vdW-DF2, 0.33 (37%) in r²SCAN+rVV10, 0.18 (21%) in optB88-vdW and 0.27 (30%) in RPBE. These are too few for a pass.", "A lower arrangement may exist. A fragment that is no step's reactant has seldom had such a start.", "Of 161 random states and tops on covered faces, a search twice as long from another seed found one lower by over 0.1 eV for 29 (18%), by 1.12 eV at most, and only a higher one for 25. It found one for 1 of the 2 that had none.", "In 14 random cases with no spin in the narrower cells, VASP's r²SCAN+rVV10 gave the saddles' heights over their two ends within 0.008 eV of this program's on average (1.0% of their mean size), and 0.04 eV at worst."], "search": "The learned potential PET-MAD relaxed 56 starts, and then 64 changes to the lowest. Some were set aside, as it broke up (51 starts). Another learned potential relaxed the lowest again. DFT relaxed 4 of the proposed structures.", "reaction": "2 CH4(g) + HI(g) → CH3CHI* + 2.5 H2(g)", "its_energy_eV": {"covered": {"rev-vdW-DF2": 1.9, "r²SCAN+rVV10": 1.92, "optB88-vdW": 1.79, "RPBE": 2.94, "range": "1.15 eV, 54% of their mean size (0.13 eV without RPBE)", "signs": "agree"}}, "in_rev-vdW-DF2": {"bonded": "I to 3 Mo", "bonds_to_the_slab_Å": {"I7–Mo(s)": [2.86, 2.87, 3.26]}, "own_bonds_Å": {"C1–H2": 1.11, "C1–H3": 1.1, "C1–H4": 1.1, "C1–C5": 1.47, "C5–H6": 1.09, "C5–I7": 2.14}, "bader_charge_e": 0.12, "bader_charges_e": {"C1": 0.04, "H2": 0.06, "H3": 0.04, "H4": 0.03, "C5": -0.26, "H6": 0.11, "I7": 0.1}, "work_function_eV": {"the_layer_alone": 5.43, "with_it": 4.88}, "moment_of_the_cell_μB": 0.92, "wavenumbers_cm-1": "48 61 73 97 100 126 164 237 377 463 914 931 1079 1162 1339 1398 1409 2888 2948 2998 3108", "to_the_nearest_spectators_Å": ["H6–F(l) 2.34", "I7–F(l) 3.30", "I7–F(l) 3.56"], "structure_Å": "C1 0.00 0.00 5.03; H2 -0.48 -0.95 4.72; H3 -0.51 0.33 5.95; H4 1.05 -0.23 5.27; C5 -0.14 1.05 4.00; H6 -1.08 1.55 3.76; I7 1.32 1.19 2.44; Mo(s) 1.25 -0.28 -0.02; Mo(s) 0.30 2.31 0.01; Mo(s) 3.08 2.31 -0.07; F(l) -3.14 2.26 2.89; F(l) 1.17 4.39 3.26; F(l) 2.71 -1.97 3.28"}, "notes": ["On the clean face it relaxed to CH3CH* + I*."], "run_times": ["a search for a fragment's layers with the learned potential PET-MAD (100 atoms): 1,724 s on 16 vCPUs (AMD EPYC).", "anneals by molecular dynamics, and relaxations with a learned potential, and not DFT (80 atoms): 136 s on one shared H100.", "relaxations with a learned potential, and not DFT, 2 runs (80 to 87 atoms): 2 to 6 s each on one shared H100.", "rev-vdW-DF2 relaxation of a slab in our DFT code, 9 runs (80 to 87 atoms): 126 to 687 s each on 16 vCPUs (AMD EPYC, Intel Xeon).", "rev-vdW-DF2 single point on a slab in our DFT code, with a search for lower electronic states, 5 runs (80 to 87 atoms): 33 to 426 s each on 16 vCPUs (AMD EPYC).", "a search for a fragment's poses with the learned potential PET-MAD (71 atoms): 252 s on 16 vCPUs (AMD EPYC).", "a search for a fragment's poses among spectators with the learned potential PET-MAD (87 atoms): 634 s on 16 vCPUs (AMD EPYC).", "r²SCAN+rVV10 single point on a slab in our DFT code, with a search for lower electronic states, 2 runs (80 to 87 atoms): 241 to 381 s each on 16 vCPUs (AMD EPYC).", "optB88-vdW single point on a slab in our DFT code, with a search for lower electronic states, 2 runs (80 to 87 atoms): 75 to 603 s each on 16 vCPUs (AMD EPYC).", "RPBE single point on a slab in our DFT code, with a search for lower electronic states, 2 runs (80 to 87 atoms): 65 to 341 s each on 16 vCPUs (AMD EPYC, Intel Xeon).", "rev-vdW-DF2 force constants of an adsorbate by finite differences in our DFT code, 2 runs (87 atoms): 644 to 770 s each on 16 vCPUs (AMD EPYC, Intel Xeon)."]}